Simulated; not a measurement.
{"material": "amorphous Si₇₃Al₂₂Ca₅ oxide", "nominal_atomic_percent": {"Al": 7.75, "Ca": 1.76, "O": 64.79, "Si": 25.7}, "how_its_cells_were_made": "The learned potential PET-MAD-S 1.6 cooled 6 melts of about 102 atoms (starting temperature 3800 to 4500 K) at 84 to 99 K/ps, with its pressure corrected to DFT's, to 45% of their starting temperature, and then to 300 K in a few ps. VASP, in r²SCAN+rVV10 without spin, then relaxed each glass's atoms and volume at 0 K. Springs kept the hot anions from pairing. So fast a quench leaves more disorder than a real glass has, and the composition may really crystallise or unmix.", "cells": 6, "density": {"method": "The volume that VASP's r²SCAN+rVV10 gave after the learned potential's quench.", "known_error": "It was 4% from the measured density (root mean square) in 45 oxide glasses and dense films.", "g_per_cm3": 2.42}, "thermal_conductivity": {"method": "Calculated by the harmonic theory of Allen and Feldman, in r²SCAN+rVV10 without spin, by our plane-wave PAW DFT code. That relaxed each cell's atoms again at its volume, to 0.003 eV/Å, and found its force constants by perturbation theory, at 500 eV and Γ. They were interpolated to 4×4×4 wavevectors, with the long-ranged forces of the Born charges. A mode's diffusivity sums its couplings to the others by the heat flux, and we gave that sum's delta function a Gaussian's standard deviation of 1.4 to 1.5 meV, which is four spacings of the lower half of the modes. The modes have Bose–Einstein statistics, and the structure is frozen at every temperature. Anharmonicity, the long free paths of sound waves, any electrons' heat and a film's interfaces are left out.", "known_error": "It usually reads low, and it failed its check on films. For about 55 bulk oxide glasses at room temperature, it gave a median 0.8 of the measured value, and 0.65 to 1.1 for eight in ten. About a quarter of those were measured as diffusivities, which we multiplied by our own heat capacities. For 19 oxide and nitride films the median was 0.8 too, but that range was 0.5 to 1.6, and it predicted the changes between one laboratory's films no better than assuming none. In–Zn and In–Ga–Zn oxides read 0.45 to 0.75, and no oxide of Hf or Zr could be checked. Other temperatures are nearly unchecked, and the cold values can be much lower still, as Si₃N₄'s was at 100 K.", "numerical_tests": "In tests on three to fourteen oxide cells each, other k-points, a higher cutoff or HSE06 moved the value at 300 K by under 2%. Twice the atoms moved Al₂O₃'s by 2%, and SiO₂'s by −1 ± 8%. VASP's force constants, with our own sum, agreed within 3% in two cells.", "at_300_k_w_per_m_k": 0.92, "its_standard_error_over_the_cells": 0.02, "by_cell_at_300_k_w_per_m_k": {"1": 0.856, "2": 0.931, "3": 0.907, "4": 0.974, "5": 0.888, "6": 0.962}, "thermal_diffusivity_at_300_k_mm2_per_s": 0.511, "by_temperature_w_per_m_k": {"100 K": 0.45, "150 K": 0.631, "200 K": 0.758, "250 K": 0.85, "300 K": 0.92, "400 K": 1.01, "500 K": 1.07, "600 K": 1.11}}, "minimum_thermal_conductivity": {"method": "Cahill and Pohl's formula, for comparison, with the speeds of sound from Voigt's averages of VASP's r²SCAN+rVV10 elastic constants. For those a learned potential proposed how the ions follow a strain.", "known_error": "For about 75 oxides and nitrides, the value at 300 K was a median 1.0 times the measured one, and 0.7 to 1.6 for eight in ten. Such cells' Young's moduli average about a fifth under the measured ones, so the speeds are probably a tenth low.", "longitudinal_and_transverse_speeds_km_per_s": [5.94, 3.53], "at_300_k_w_per_m_k": 1.1, "at_high_temperature_w_per_m_k": 1.2}, "thermodynamics": {"method": "Our harmonic sums over the same r²SCAN+rVV10 modes of our DFT code, at constant volume.", "known_error": "They weren't checked against measurements. They leave out anharmonicity, expansion, the glass transition and the configurational entropy.", "heat_capacity_j_per_g_k": {"100 K": 0.265, "150 K": 0.419, "200 K": 0.548, "250 K": 0.655, "300 K": 0.745, "400 K": 0.88, "500 K": 0.971, "600 K": 1.03}, "vibrational_entropy_at_300_k_j_per_k_and_mole_of_atoms": 14.4, "zero_point_energy_mev_per_atom": 100.0}, "vibrations": {"method": "Our sums over the same harmonic r²SCAN+rVV10 modes and Allen–Feldman diffusivities of our DFT code, with the cells pooled. A participation ratio is 1 where all atoms share a mode's energy equally.", "known_error": "They weren't checked against measurements. In four cells of various glasses, VASP's wavenumbers agreed within about 5 cm⁻¹ (root mean square). So small a cell describes the lowest band poorly, and overstates a localised mode's participation ratio.", "columns": ["per cent of the modes", "their mean diffusivity in mm²/s", "per cent of the conductivity at 300 K", "their mean participation ratio at Γ", "per cent of the infrared intensity at Γ, by the Born charges of every cell"], "by_wavenumber_per_cm": {"0 to 100": [5.7, 0.934, 17.0, 0.42, 0.2], "100 to 200": [12.2, 0.733, 27.4, 0.46, 0.9], "200 to 300": [12.7, 0.572, 20.8, 0.46, 1.9], "300 to 400": [13.3, 0.446, 15.1, 0.48, 5.3], "400 to 500": [11.5, 0.33, 8.5, 0.44, 9.8], "500 to 600": [6.2, 0.288, 3.3, 0.38, 4.3], "600 to 700": [5.9, 0.319, 2.9, 0.35, 5.1], "700 to 800": [7.2, 0.263, 2.3, 0.29, 6.4], "800 to 900": [5.2, 0.152, 0.8, 0.2, 6.9], "900 to 1000": [4.0, 0.084, 0.2, 0.08, 14.1], "1000 to 1100": [7.8, 0.181, 0.8, 0.18, 28.6], "1100 to 1200": [6.7, 0.271, 0.7, 0.18, 14.1], "1200 to 1300": [1.6, 0.25, 0.1, 0.1, 2.5]}}, "dielectric_response": {"method": "Perturbation theory in r²SCAN+rVV10 by our DFT code, on a shifted 2×2×2 mesh, with the ions' part from the harmonic modes at Γ. One soft mode can dominate that part in a cell, so these are medians over every cell.", "known_error": "These weren't themselves checked against measurements. In 356 oxide cells both constants were a median 2% above those of a method in VASP, whose static constant erred by about 25% against measured oxides. That one was 1.6 to 1.8 times too high for five of nine films with much La or Zr, and only 0.4 to 0.6 of the four highest measured constants, those of Nb₂O₅, SrTa₂O₆, LaLuO₃ and a bismuth borate.", "electronic_dielectric_constant": 2.29, "static_dielectric_constant": 5.0, "mean_born_charges_e": {"Al": 2.64, "Ca": 2.34, "O": -1.65, "Si": 3.18}}, "run_times": ["r²SCAN+rVV10 relaxation, perturbation theory with a field and Allen–Feldman sums in our DFT code, 6 runs (100 to 102 atoms): 390 to 483 s each on 16 vCPUs (AMD EPYC)."]}